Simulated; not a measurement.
{"formula": "SrFe2Si2", "space_group": "Fddd", "property": "orbital make-up of the electronic states", "method": {"name": "r²SCAN, with Löwdin's projections of the states", "program": "our DFT code", "known_error": "In our tests on 61 crystals, our DFT code and VASP agreed within 0.05 eV on a centre and 1 point on a share nine times in ten, but another choice of orbitals often changes a share by 10 to 60% of itself, and typically moves a centre by 0.1 eV, or by 0.3 for an early metal's d and 0.7 for a metal's p."}, "notes": ["Our DFT code projects the states on free atoms' orbitals, made orthogonal by Löwdin's method, and our own script averages over energy, so counts and shares are approximate.", "A shell's centre is the mean energy of the middle 80% of its filled states, over all its element's atoms, and its marks are the means around their 10% and 90% points. Its count includes its share of the bonds, so a formally empty shell has one too.", "Energies are from the Fermi level, and states are counted down to −12 eV, or −17 for Si 3p. A shell may have gaps between its marks, so its centre is a mean and needn't be a level. Weight in a distant band can pull a mark far out, and the centre too.", "Densities of states are of both spins, and are converged to about 5%, except beside narrow peaks and in dips. Those at the Fermi level are averaged over about 0.1 eV, so beside a steep edge they take in its tail.", "The rest of the states lies in shells that aren't named, such as most elements' outer s, or in no orbital, as between the atoms. Most metals' empty p shells aren't projected on, so their neighbours' counts and shares take in part of that weight.", "The empty d shell of Sr is projected on for the shares, and not for the counts.", "The d shell of Sr is wide enough to take in part of the neighbours' states, so its weight at the Fermi level can be too high.", "The remaining notes are on the crystal's structure and ground state.", "r²SCAN puts the magnetic metals Cr, Fe and Co too low in energy beside many of their compounds, so one that has been made can seem unstable, most of all where that element is among its competing phases.", "r²SCAN can give a metal moments that are too large, or that the real one lacks, and can choose the wrong order."], "caution": "The crystal's structure or ground state is in some doubt; see the notes after the results.", "values": {"filled_shells": {"Fe 3d": {"electrons_per_atom": 7.0, "centre_eV": -2.19, "lower_mark_eV": -3.9, "upper_mark_eV": -0.5}, "Si 3p": {"electrons_per_atom": 3.3, "centre_eV": -2.89, "lower_mark_eV": -4.9, "upper_mark_eV": -1.1}}, "states_at_the_fermi_level_per_eV_per_atom": 0.45, "mean_states_per_eV_per_atom_in_ranges_from_the_fermi_level": {"−1.5 to 0 eV": 0.8, "−0.3 to 0 eV": 0.75, "0 to 0.3 eV": 0.55, "0 to 1.5 eV": 0.68}, "shares_at_the_fermi_level_percent": {"Fe 3d": 73, "Si 3p": 10, "Sr 4d": 9, "the rest": 8}, "states_at_the_fermi_level_per_eV_per_atom_of_its_element": {"Sr 4d": 0.19, "Fe 3d": 0.82, "Si 3p": 0.11}}, "structure": {"origin_choice": 2, "cell": {"a": 5.971, "b": 9.968, "c": 12.102}, "sites": [["Sr", "8a", 0.125, 0.125, 0.125], ["Fe", "16g", 0.125, 0.125, 0.508], ["Si", "16f", 0.125, 0.4434, 0.125]], "relaxed_in": "r²SCAN", "starting_structure": "a calculated one from the Alexandria database"}, "ground_state": {"method": "r²SCAN", "program": "our DFT code", "energy_above_hull_meV_per_atom": 149, "magnetic_order": "antiferromagnetic"}, "notes_on_the_results": {"notes": ["Within 1.5 eV of the Fermi level the density of states, per eV and atom and averaged over about 0.1 eV, is highest (1.20) at −1.25 eV. Within 1.5 eV of the Fermi level it is lowest (0.41) at +0.65 eV.", "The remaining notes are on the crystal's structure and ground state.", "Another structure of this formula, one built by analogy with a form of SrCo₂Si₂, in space group I4/mmm, lies 46 meV per atom below the crystal."]}, "run_times": {"this_property": ["Our DFT code, r²SCAN single point with density of states, 2 runs (10 atoms, 8×8×8 k-mesh, 14×14×14 k-mesh for the density of states, spin-polarised): 1.9 to 2.6 min each on 16 vCPUs (AMD EPYC).", "Of these, the runs added for the analysis of the shells (methods run: r²SCAN) used 41 vCPU-minutes.", "Of these, the runs added for the analysis of the Fermi level (methods run: r²SCAN) used 31 vCPU-minutes.", "A calculation may also rest on runs that weren't added for it."]}}